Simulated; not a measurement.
{"reaction": "YCp2(OMe) → YCp2 + OMe", "what": "Loss of OMe from bis(cyclopentadienyl)(methoxo)yttrium as a radical, in the gas", "ligands": {"Cp": "cyclopentadienyl", "OMe": "methoxo"}, "about": "Each species is calculated as one uncharged molecule in vacuum, in its lowest form found, whatever its form in a real solid, liquid or vapour. Molecules are chosen to fill series, and some have never been made.", "series": ["Loss of OMe from MCp2(OMe) as a radical, in the gas", "Loss of X from YCp2X as a radical, in the gas", "Loss of OMe from Y(OMe)Z2 as a radical, in the gas"], "method": {"program": "The DFT code, in Gaussian basis sets, with all electrons and scalar relativity (X2C).", "structures": "Shapes, conformers and spins were searched with the learned potential OrbMol-v2. The lowest few of each spin were then relaxed in PBE0-D3(BJ), which also gave the harmonic vibrations. That used x2c-TZVPPall on C and H, and the energies' basis on other atoms.", "energies": "Single points on those structures, each with a search for lower electronic states, in x2c-TZVPPall (quadruple zeta from K on) with added diffuse functions, and with no counterpoise correction. Open shells are unrestricted, and so is a singlet where that lowers it. Each species has the spin that is lowest in ωB97M-V, which is the main method. ωB97M(2) is a double hybrid. Its second-order term can fail badly for a partly filled d shell, above all in the first row.", "CCSD(T)": "On restricted Hartree–Fock orbitals, in x2c-TZVPPall, plus MP2's change on going to x2c-QZVPPall with added diffuse functions. Hf to Hg instead have cc-pwCVTZ-PP and cc-pwCVQZ-PP, with core potentials. The valence is correlated, with any shells just under it, and the rest is frozen. It isn't extrapolated to a complete basis.", "thermal_terms": "An ideal gas at 1 bar, of rigid rotors with PBE0-D3(BJ)'s unscaled harmonic vibrations. The entropy of modes under about 100 cm⁻¹ is damped by Grimme's formula. Only one conformer counts, so entropies and free energies of floppy molecules are rough. All the methods share these terms, and the spin–orbit shift.", "charges_and_bond_orders": "Intrinsic charges and spin populations come from the DFT code's own form of intrinsic atomic orbitals, and bond orders are Wiberg–Mayer indices in similar orbitals.", "spin_orbit_coupling": "Its shift is that of self-consistent two-component PBE0, in a triple-zeta basis with spin–orbit core potentials on heavy atoms. A light degenerate radical has its first-order lowering instead, and a free F, Cl or Br atom has its hydride's shift plus that lowering (an atom's from the DFT code's built-in PBE atom)."}, "check_against_measurements": "This reaction counts as unchecked, as the check had too few cases like it. On 30 measured transition metals' bond enthalpies (nearly all to F, Cl or methyl, and none of them to Zr or Hf), ωB97M-V is off by a mean of 18 kJ/mol (4.8%), and passes the marks that were set beforehand.", "check_of_the_search": "Of 139 random reactions that were searched again, with 2.5 times the effort and other random starts, 0 of 263 species and 2 of 32 saddles came out over 4 kJ/mol lower. The largest fall in a barrier was 41 kJ/mol (13%). The reaction enthalpies moved by a mean of 0.1 kJ/mol (0.04%). That leaves out 1 whose repeat hadn't ended.", "doubts": ["Some of these results are doubtful; see the notes after them."], "products_less_reactants": {"enthalpy_at_298_K_kJ_per_mol": {"ωB97M-V": 479.9, "PBE0-D3(BJ)": 455.9, "r²SCAN-D4": 457.1, "ωB97M(2)": 474.3, "CCSD(T)": 484.1}, "agreement": "The 5 values agree on its sign. They span 28 kJ/mol, or 6% of ωB97M-V's.", "its_parts_kJ_per_mol": {"ωB97M-V electronic energy": 492.4, "spin–orbit shift": -0.8, "PBE0-D3(BJ) zero-point energy": -11.8, "heating to 298 K": 0.1}, "PBE0-D3(BJ)_entropy_at_298_K_J_per_mol_K": 151, "ωB97M-V_Gibbs_energy_at_1_bar_kJ_per_mol": {"298 K": 435, "500 K": 402, "700 K": 368}, "D3(BJ)_dispersion's_part_of_PBE0's_value_kJ_per_mol": 9.8}, "the_broken_bond_in_PBE0-D3(BJ)": {"ligand": "OMe", "distances_Å": {"Y–O": 2.014}, "bond_order": 0.95, "relaxed_force_constant_N_per_m": 290, "ligand's_intrinsic_charge_e": -0.42, "ligand's_Bader_charge_e": -0.73, "electronic_energy_to_part_the_unrelaxed_fragments_kJ_per_mol": 476, "their_relaxation_afterwards_kJ_per_mol": {"the rest": -3, "the ligand": -4}}, "ceilings_on_the_rate": {"method": "A rough ceiling, as no path was searched: the equilibrium constant, times the rate at which the two products would rejoin if every collision of hard spheres 5 Å across did so, and at most kT/h. A barrier to rejoining, a change of spin or the need to line up makes the real rate lower, perhaps by powers of ten. It's the forward rate alone, in the high-pressure limit, so a small molecule at a reactor's pressure can be far slower, and a surface far faster. The rates aren't checked against measurements, and an error of 10 kJ/mol changes one 8-fold at 300 °C. The methods share their entropies, whose error can be tenfold too, and isn't in the spread.", "200 °C": {"log10_of_the_rate_per_s": {"ωB97M-V": -35.0, "PBE0-D3(BJ)": -32.3, "r²SCAN-D4": -32.4, "ωB97M(2)": -34.3, "CCSD(T)": -35.4}, "spread_across_methods_in_powers_of_ten": 3.1, "in_ωB97M-V": {"set_by": "the products' parting", "ΔH_kJ_per_mol": 478, "log10_of_the_prefactor_of_exp(−ΔH/RT)_per_s": 17.8}}, "300 °C": {"log10_of_the_rate_per_s": {"ωB97M-V": -25.7, "PBE0-D3(BJ)": -23.5, "r²SCAN-D4": -23.6, "ωB97M(2)": -25.2, "CCSD(T)": -26.1}, "spread_across_methods_in_powers_of_ten": 2.6, "in_ωB97M-V": {"set_by": "the products' parting", "ΔH_kJ_per_mol": 477, "log10_of_the_prefactor_of_exp(−ΔH/RT)_per_s": 17.8}}, "400 °C": {"log10_of_the_rate_per_s": {"ωB97M-V": -19.1, "PBE0-D3(BJ)": -17.3, "r²SCAN-D4": -17.4, "ωB97M(2)": -18.7, "CCSD(T)": -19.5}, "spread_across_methods_in_powers_of_ten": 2.2, "in_ωB97M-V": {"set_by": "the products' parting", "ΔH_kJ_per_mol": 476, "log10_of_the_prefactor_of_exp(−ΔH/RT)_per_s": 17.8}}}, "species": [{"species": "YCp2(OMe)", "name": "bis(cyclopentadienyl)(methoxo)yttrium", "formula": "C11H13OY", "spin": "singlet", "starts_relaxed": {"by the learned potential": 32, "by DFT, until clearly higher": 1}, "in_PBE0-D3(BJ)": {"bonds_to_the_centre": [{"ligand": "Cp", "count": 1, "binds": "by 5 of its 5 possible donor atoms", "distances_Å": {"Y–C": [2.636, 2.638, 2.642, 2.644, 2.652]}, "sum_of_those_bonds'_orders": 0.97, "ligand's_intrinsic_charge_e": -0.44}, {"ligand": "Cp", "count": 1, "binds": "by 5 of its 5 possible donor atoms", "distances_Å": {"Y–C": [2.634, 2.639, 2.644, 2.645, 2.665]}, "sum_of_those_bonds'_orders": 0.96, "ligand's_intrinsic_charge_e": -0.45}, {"ligand": "OMe", "count": 1, "distances_Å": {"Y–O": 2.014}, "bond_order": 0.95, "relaxed_force_constant_N_per_m": 290, "ligand's_intrinsic_charge_e": -0.42}], "angles_degrees": {"Cp–Y–Cp": [131], "Cp–Y–O": [114, 115]}, "centre's_charge_e": {"intrinsic": 1.31, "Bader": 2.04}, "dipole_moment_D": 0.09, "highest_filled_level_eV": -6.21, "orbital_gap_eV": 5.0, "zero_point_energy_kJ_per_mol": 546.3, "entropy_at_298_K_J_per_mol_K": 507, "strongest_harmonic_infrared_bands_[cm⁻¹,km/mol]": [[449, 78], [792, 408], [1038, 73], [1211, 465], [2971, 180]], "atoms_Å": "Y 0.000 0.000 0.000; C 2.144 -0.749 1.337; C 2.633 -0.139 0.167; C 2.319 1.235 0.231; C 1.655 1.478 1.453; C 1.539 0.252 2.134; H 2.234 -1.796 1.589; H 3.135 -0.639 -0.647; H 2.578 1.980 -0.508; H 1.299 2.435 1.804; H 1.091 0.105 3.106; C -1.772 1.362 1.452; C -1.733 1.989 0.192; C -2.274 1.091 -0.759; C -2.636 -0.089 -0.087; C -2.313 0.072 1.279; H -1.438 1.790 2.385; H -1.386 2.993 -0.007; H -2.397 1.280 -1.816; H -3.066 -0.970 -0.541; H -2.491 -0.651 2.063; C 0.300 -2.244 -2.523; O 0.107 -1.324 -1.513; H -0.239 -3.179 -2.323; H 1.363 -2.498 -2.644; H -0.058 -1.862 -3.488"}}, {"species": "YCp2", "name": "bis(cyclopentadienyl)yttrium", "formula": "C10H10Y", "spin": "doublet", "⟨S²⟩_in_ωB97M-V": 0.751, "starts_relaxed": {"by the learned potential": 32, "by DFT, until clearly higher": 3}, "in_PBE0-D3(BJ)": {"bonds_to_the_centre": [{"ligand": "Cp", "count": 2, "binds": "by 5 of its 5 possible donor atoms", "distances_Å": {"Y–C": [2.611, 2.612, 2.614, 2.622, 2.627]}, "sum_of_those_bonds'_orders": 1.11, "ligand's_intrinsic_charge_e": -0.4}], "angles_degrees": {"Cp–Y–Cp": [136]}, "centre's_charge_e": {"intrinsic": 0.79, "Bader": 1.38}, "centre's_intrinsic_spin_population": 0.97, "dipole_moment_D": 0.14, "highest_filled_level_eV": -3.43, "orbital_gap_eV": 1.95, "zero_point_energy_kJ_per_mol": 439.0, "entropy_at_298_K_J_per_mol_K": 425, "strongest_harmonic_infrared_bands_[cm⁻¹,km/mol]": [[788, 168], [795, 180], [851, 52], [1038, 49], [3229, 101]], "atoms_Å": "Y 0.000 0.000 0.000; C 0.299 0.209 -2.585; C 0.656 -1.117 -2.268; C 1.850 -1.074 -1.516; C 2.226 0.276 -1.367; C 1.263 1.071 -2.023; H -0.562 0.514 -3.163; H 0.127 -2.008 -2.573; H 2.388 -1.929 -1.133; H 3.102 0.641 -0.851; H 1.276 2.148 -2.100; C -2.515 0.608 -0.362; C -2.476 -0.087 0.864; C -1.775 0.711 1.792; C -1.385 1.902 1.142; C -1.846 1.837 -0.189; H -2.990 0.266 -1.269; H -2.919 -1.052 1.060; H -1.582 0.462 2.825; H -0.852 2.728 1.589; H -1.716 2.599 -0.943"}}, {"species": "OMe", "name": "methoxyl radical", "formula": "CH3O", "smiles": "C[O]", "spin": "doublet", "⟨S²⟩_in_ωB97M-V": 0.754}], "notes_on_the_results": {"doubts": ["The DFT code warned of YCp2 in CCSD(T) (large singles), so that method's value is less sure."]}, "run_times": ["search over shapes, conformers and spins, with the learned potential OrbMol-v2, 3 runs (5 to 26 atoms): 16 to 275 s each on 4 vCPUs (AMD EPYC).", "PBE0-D3(BJ) relaxations and vibrations, in the DFT code (26 atoms): 285 s on 16 vCPUs (AMD EPYC).", "single points in four functionals, with PBE0's charges and bond orders, in the DFT code (26 atoms): 215 s on 16 vCPUs (AMD EPYC).", "PBE0-D3(BJ) relaxations and vibrations, in the DFT code (21 atoms): 814 s on 8 vCPUs (AMD EPYC).", "single points in four functionals, with PBE0's charges and bond orders, in the DFT code (21 atoms): 491 s on 8 vCPUs (AMD EPYC).", "PBE0-D3(BJ) relaxations and vibrations, in the DFT code (5 atoms): 26 s on 4 vCPUs (AMD EPYC).", "single points in four functionals, with PBE0's charges and bond orders, in the DFT code (5 atoms): 17 s on 4 vCPUs (AMD EPYC).", "PBE0 single points without and with spin–orbit coupling, in the DFT code, 2 runs (21 to 26 atoms): 27 to 301 s each on 8 vCPUs (AMD EPYC).", "CCSD(T) in a triple-zeta basis, and MP2 in a quadruple-zeta one, in the DFT code, 2 runs (21 to 26 atoms): 48 to 146 s each on one H200.", "PBE0 single points without and with spin–orbit coupling, in the DFT code (5 atoms): 7 s on 4 vCPUs (AMD EPYC).", "CCSD(T) in a triple-zeta basis, and MP2 in a quadruple-zeta one, in the DFT code (5 atoms): 16 s on 4 vCPUs (AMD EPYC).", "PBE0-D3(BJ) single points of the two unrelaxed fragments, in the DFT code (21 atoms): 25 s on 8 vCPUs (AMD EPYC)."]}